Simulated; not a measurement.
{"formula": "Ag2MgSnTe4", "space_group": "I-42m", "property": "orbital make-up of the electronic states", "method": {"name": "r²SCAN+rVV10, with Löwdin's projections of the states", "program": "our DFT code", "known_error": "In our tests on 61 crystals, our DFT code and VASP agreed within 0.05 eV on a centre and 1 point on a share nine times in ten, but another choice of orbitals often changes a share by 10 to 60% of itself, and typically moves a centre by 0.1 eV, or by 0.3 for an early metal's d and 0.7 for a metal's p."}, "notes": ["Our DFT code projects the states on free atoms' orbitals, made orthogonal by Löwdin's method, and our own script averages over energy, so counts and shares are approximate.", "A shell's centre is the mean energy of the middle 80% of its filled states, over all its element's atoms, and its marks are the means around their 10% and 90% points. Its count includes its share of the bonds, so a formally empty shell has one too.", "Energies are from the valence-band top, and states are counted down to −12 eV, or −17 for Sn 5s, Sn 5p, Te 5s and Te 5p. A shell may have gaps between its marks, so its centre is a mean and needn't be a level. Weight in a distant band can pull a mark far out, and the centre too.", "The shares of the highest filled and the lowest empty state are means over any states that are degenerate with them. Those within 0.3 eV can differ, since a flatter band nearby can outweigh that state.", "The rest of the states lies in shells that aren't named, such as most elements' outer s, or in no orbital, as between the atoms. Most metals' empty p shells aren't projected on, so their neighbours' counts and shares take in part of that weight.", "These states are calculated without spin–orbit coupling, which would split Sn 5p and Te 5p, and could mix or swap the make-up of the band edges.", "The remaining notes are on the crystal's structure and ground state.", "The ground state's two gaps alone don't show whether spin–orbit coupling has inverted the bands.", "r²SCAN+rVV10 puts Cu's and Ag's filled d levels too high, so such a compound's gap is typically 0.6 to 1.1 eV too narrow, and can close.", "With spin–orbit coupling a gap in r²SCAN+rVV10 is usually too narrow, unless the bands are inverted, so it needn't be nearer the real one than the gap without."], "caution": "The crystal's structure or ground state is in some doubt; see the notes after the results.", "structure": {"cell": {"a": 6.396, "c": 12.93}, "sites": [["Ag", "4d", 0, 0.5, 0.25], ["Mg", "2a", 0, 0, 0], ["Sn", "2b", 0, 0, 0.5], ["Te", "8i", 0.2478, 0.2478, 0.3726]], "relaxed_in": "r²SCAN+rVV10", "starting_structure": "a calculated one, made by putting other elements into a structure from the Materials Project or the Crystallography Open Database and relaxing it with the learned potential PET-OMat"}, "values": {"filled_shells": {"Ag 4d": {"electrons_per_atom": 9.9, "centre_eV": -3.89, "lower_mark_eV": -4.5, "upper_mark_eV": -2.1}, "Sn 5s": {"electrons_per_atom": 1.4, "centre_eV": -8.23, "lower_mark_eV": -12.0, "upper_mark_eV": -5.9}, "Sn 5p": {"electrons_per_atom": 2.2, "centre_eV": null, "lower_mark_eV": null, "upper_mark_eV": -2.0}, "Te 5s": {"electrons_per_atom": 1.8, "centre_eV": -11.27, "lower_mark_eV": -12.0, "upper_mark_eV": -8.0}, "Te 5p": {"electrons_per_atom": 4.7, "centre_eV": -2.6, "lower_mark_eV": -4.8, "upper_mark_eV": -0.7}}, "shares_within_0.3_eV_of_the_valence_band_top_percent": {"Te 5p": 79, "Ag 4d": 17, "Sn 5p": 1, "the rest": 3}, "shares_within_0.3_eV_of_the_conduction_band_bottom_percent": {"Te 5p": 54, "Sn 5s": 26, "Te 5s": 6, "Ag 4d": 2, "the rest": 12}, "shares_of_the_highest_filled_state_percent": {"Te 5p": 81, "Ag 4d": 17, "the rest": 2}, "shares_of_the_lowest_empty_state_percent": {"Te 5p": 37, "Sn 5s": 23, "Te 5s": 16, "Ag 4d": 1, "the rest": 23}}, "ground_state": {"method": "r²SCAN+rVV10", "program": "our DFT code", "energy_above_hull_meV_per_atom": 42, "magnetic_order": "none"}, "notes_on_the_results": {"notes": ["Part of Sn 5p lies far down, among the s bands, which pull its lower mark down to −11.2 eV, and can pull its centre too, which comes out at −4.56 eV, so neither is given as a value.", "The remaining notes are on the crystal's structure and ground state.", "Another structure of this formula, one from Alexandria in space group I-4, lies 8 meV per atom below the crystal."]}, "run_times": {"this_property": ["Our DFT code, r²SCAN+rVV10 single point with density of states (8 atoms, 5×5×5 k-mesh, 10×10×10 k-mesh for the density of states): 25 s on 16 vCPUs (AMD EPYC)."]}}